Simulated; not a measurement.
{"formula": "Y2O2(O2)", "space_group": "C2/m", "property": "point defect", "of": {"defect": "N on O's site", "site": ["O", "4i", 0.4104, 0, 0.559]}, "method": {"name": "r²SCAN supercell at one k-point, searched from several starting structures in PBEsol, corrected for its size, and set against HSE06's band edges", "program": "VASP 6.6.1, with our DFT code for the band edges and the permittivity, and pydefect 0.10.1 for the correction", "known_error": "Twenty-four acceptors' levels were 0.26 eV from measured ones on average, and mostly too deep; formation energies were 0.5 eV off for Schottky and Frenkel pairs, nearly all in halides, and a like calculation of neutral oxygen vacancies was 0.8 eV off."}, "notes": ["Charges from +1 to −1 were calculated, in a supercell of 66 atoms whose images lie 9.6 Å apart. There, at one mean-value k-point, away from Γ, VASP relaxed nine defect structures with PBEsol, and then, with r²SCAN, the best at each charge that the defect held. A relaxation stops, often at its first step in the second functional, once it is predicted to gain under 4 meV more in the first or 8 meV in the second, and that gain is counted. One that runs out of steps may have up to 50 meV left. The size correction (after Kumagai and Oba) uses a static permittivity of 10.9 to 12.3 by axis. Of two sites it is on the one that is lowest at a charge of −1, by 1.78 eV in PBEsol. Its other charges were started only there, and on another site its levels may differ.", "Each charge's spin was chosen in PBEsol, at a k-point that splits degenerate levels, so a higher one may be the true one. Only the nearest neighbours are listed, so longer bonds may be left out. HSE06 often makes so wide a gap too narrow, by a few tenths of an eV or, in the widest, by over 2 eV, so levels may lie further from one edge or both than is given, and one just inside the true gap may be missed. The edges' error also passes into the formation energies of charged states, and of those with a shallow or localised carrier.", "The remaining notes are on the crystal's structure and ground state.", "The gap in r²SCAN is typically 20 to 30% too narrow, by our tests."], "caution": "Some of these results are doubtful; see the notes after them.", "structure": {"cell": {"a": 6.697, "b": 3.751, "c": 6.188, "beta": 96.79}, "sites": [["Y", "4i", 0.1875, 0, 0.2294], ["O", "4i", 0.1477, 0, 0.8546], ["O", "4i", 0.4104, 0, 0.559]], "relaxed_in": "r²SCAN", "starting_structure": "a calculated one from the Open Quantum Materials Database"}, "values": {"host_band_gap_eV": 5.74, "stable_charges": [1, 0, -1], "transition_levels": [{"charges": "+1/0", "above_valence_band_eV": 2.13, "below_conduction_band_eV": 3.62}, {"charges": "0/-1", "above_valence_band_eV": 2.67, "below_conduction_band_eV": 3.07}], "formation_energy_with_fermi_level_at_valence_band_top_eV": {"+1": 2.18, "0": 4.31, "-1": 6.98}, "formation_energy_with_fermi_level_in_mid_gap_eV": 4.11, "growth_for_these_energies": {"chemical_potentials_from_elements_at_0_K_eV": {"N": -1.25, "O": -0.02}, "in_equilibrium_with": ["solid Y₂O₃ from the Materials Project", "solid YO(NO₃) from the Materials Project"]}, "unpaired_electrons": {"+1": 2, "0": 1, "-1": 0}, "capture_of_a_carrier": {"charge_before": 0, "captures": "electron", "zero_phonon_line_eV": 3.07, "relaxation_energy_eV": 1.13, "mean_phonon_energy_meV": 84, "huang_rhys_factor": 13.4, "classical_barrier_to_nonradiative_capture_eV": 0.83, "emission_peak_if_radiative_eV": 1.94, "emission_width_at_300_K_eV": 0.76}}, "ground_state": {"method": "r²SCAN", "program": "our DFT code", "energy_above_hull_meV_per_atom": 1, "magnetic_order": "none"}, "notes_on_the_results": {"notes": ["Aligned by the mean electrostatic potential, HSE06's valence-band top lies 0.85 eV below r²SCAN's, and its conduction-band bottom 0.55 eV above r²SCAN's, whose gap is 4.35 eV with the supercell's settings. Unless it is said below, a deep level stays put while those edges move, so its depth changes by that edge's shift.", "At a charge of −1, it has 1 O at 1.51 Å, where O had 1 O at 1.48 Å. At a charge of 0, with one unpaired electron and 57% of the atoms' spin on one N, it has 1 O at 1.37 Å, where O had 1 O at 1.48 Å. At a charge of +1, with two unpaired electrons and 85% of the atoms' spin on one N and one O, it has 1 O at 1.27 Å, where O had 1 O at 1.48 Å.", "By these energies the crystal can't form from O₂ at 1000 K and 1 bar (−1.10 eV for O), so the growth that needs the least of that gas is taken, whether or not it is the best.", "At a charge of 0 the defect can capture an electron from the conduction-band bottom, which frees 3.07 eV. The atoms then move, by 2.3 amu^½ Å in mass-weighted distance, and give 1.13 eV to phonons, so the emission peaks at 1.94 eV. Of that relaxation, 0.35 eV is the correction for the cell's size, mostly for the ions' polarisation beyond it. The motion and its forces are only those within the cell. By the forces that set off that motion, the phonons' mean energy is 84 meV, and so the Huang–Rhys factor is 13. That makes the band 0.73 eV wide at half its height in the cold, and 0.76 eV at 300 K. The two states' parabolas cross 0.83 eV up, which is the classical barrier to capture without light. Any error in HSE06's gap passes into these energies. Stiff modes rule the phonons' mean energy, so the Huang–Rhys factor is a lower bound. The electron is taken from its band's edge, though by this method it first traps itself in this crystal, by 2.85 eV, which would lower the zero-phonon line by as much. In our tests in GaN, this method's emission peaks were 0.15 to 0.9 eV too low."]}, "run_times": {"this_property": ["Our DFT code, r²SCAN single point (6 atoms, 120 k-points): 5 s on 4 vCPUs (AMD EPYC).", "Our DFT code, HSE06 single point with band energies (6 atoms, 75 k-points, bands at 10 k-points): 27 s on 16 vCPUs (AMD EPYC).", "Our DFT code, r²SCAN single point with band energies (6 atoms, 240 k-points, bands at 4 k-points): 6 s on 4 vCPUs (AMD EPYC).", "Our DFT code, r²SCAN DFPT Γ-point phonons, permittivity and Born charges with their ground state (6 atoms, 120 k-points, further k-points of its own for the field's response): 9 s on 16 vCPUs (AMD EPYC).", "pydefect, finite-size charge corrections, 10 runs: 2 to 3 s each on 4 vCPUs, summing to 24 s.", "Its runs, timed or not, include those on the perfect crystal, and any on an element, but not those behind its hull of competing phases."]}}